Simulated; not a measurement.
{"material": "amorphous SiO₂/largely crystalline HfO₂ with an oxide layer of 50% La and 50% Sm", "family": "dipole layers between amorphous silica and largely crystalline hafnia", "design": {"dopant": "La", "codopant": "Sm", "share": 50}, "added_cations_1e14_per_cm2": {"La": 3.63, "Sm": 3.63}, "method": "Learned potentials made this structure. NEP89 quenched the two films, and PET-MAD relaxed them, and then, with every mass set to 25 u, melted the middle of the stack at 5000 K, held it at 3200 K for 4.5 ps, cooled it to 1400 K in 9 ps and then to 100 K, and relaxed it. r²SCAN in our DFT code at 500 eV (PAW, Γ point, dipole correction) then relaxed it for up to 12 steps, towards 0.12 eV/Å. Atoms tagged 0 stayed where the potentials put them, and those tagged 2 moved as one body. The undoped stacks' and crystalline oxides' values were calculated beforehand in our DFT code, with the same PAW files. A threshold shift is the vacuum step of a blank, which is the same stack with a layer of HfO₂, less this stack's. The learned potential is poor for open 4f shells, so it melted Y in place of Sm, and only the DFT relaxation tells the two apart. There Sm is trivalent, with its 4f electrons held in the core, so their levels are left out of the gap.", "check_against_measurements": "This method missed its check: for six elements, differences between mean shifts were 0.32 V off, where 0.25 was allowed and predicting no change gives 0.44. That supports a large change's direction, and not its size. The other quantities are unchecked. No measured shift was compared for Sm.", "limits": "There is no silicon channel, gate metal or fixed charge, and the layer was put at the interface by hand. The potentials have no explicit long-range electrostatics. PET-MAD's energies favour large dipoles more than r²SCAN's do, so it probably exaggerates differences between layers. The slab's free faces can set its gap. The melt's height is fixed by an assumed volume for each oxide, which the added thickness mostly repeats.", "note": "This is one small glass. Its step scatters from glass to glass by 0.6 to 1.2 V, depending on the layer, so only the mean of many is a prediction. A state's shares are as our DFT code divides it among the atoms, and another division would give other shares.", "caution": "Some of these results are doubtful; see the notes after them.", "zero_of_the_shifts": "The blank only adds HfO₂ to HfO₂, which should shift nothing, yet its vacuum step lies 0.26 ± 0.05 V from that of the stack with no layer, for an unknown cause. So the zero of these shifts is unsure by about that much, and those from the blank were mostly more negative than the measured ones.", "threshold_shift_of_all_cells_V": {"mean": -0.546, "standard_error": 0.072, "cells": 128, "mean_from_the_stack_with_no_layer": -0.282}, "r2SCAN": {"vacuum_step_hafnia_less_silica_eV": 1.039, "slab_gap_eV": 1.922, "highest_filled_state_shares": {"O": 0.95, "Si": 0.0, "Hf": 0.05, "Sm": 0.0, "La": 0.0}, "lowest_empty_state_shares": {"O": 0.5, "Si": 0.5, "Hf": 0.0, "Sm": 0.0, "La": 0.0}, "threshold_shift_V": -2.268, "largest_force_left_eV_per_angstrom": 0.406, "dopants": {"La": {"effective_coordination_number": 5.24, "oxygen_bond_angstrom": 2.393, "share_of_its_oxygens_on_Si": 0.55, "share_of_its_oxygens_on_Hf": 0.55}, "Sm": {"effective_coordination_number": 5.54, "oxygen_bond_angstrom": 2.326, "share_of_its_oxygens_on_Si": 0.43, "share_of_its_oxygens_on_Hf": 0.62}}, "Si_O_Si_bridges": 41, "oxygens_on_one_Si": 13, "O_O_bonds": 0}, "structure_from_the_learned_potentials": {"cell_angstrom": [10.5, 10.5, 29.0], "elements": "O Si O O Si Si O O O O O Si O Si O Si O O Si O O O O Si Si O Si O Si O Si O O O Si Si O O Si O O O Si O Si O Si Si Si O O O Si Si O O O Si O O O O O O O Si O O O O O O O O O Hf Hf O O O O O O O O Hf O O O O O O O Hf O O O O O O Hf Hf O O O O Hf O Hf Hf O O O Hf Hf O O O O Hf O O O Hf O Hf O O O Hf Hf Hf O Hf O Hf O Hf Hf Hf Hf O O Hf O Sm La O O O Sm Sm O O O O O O O O La La Sm La", "tags": "10000011001001100010110110111100101010111001000100110000111000100000101021221112222212211222121221111221111112211112122111212222222222111122111111111111111111111111", "positions_angstrom": [[8.363, 9.447, 9.481], [5.124, 1.172, 6.066], [5.323, 3.706, 8.404], [8.865, 1.651, 5.769], [7.66, 2.62, 6.288], [10.136, 1.412, 6.739], [7.415, 1.286, 12.994], [2.817, 0.028, 10.562], [8.237, 4.099, 6.036], [4.528, 6.225, 8.41], [0.08, 7.273, 12.536], [8.641, 9.618, 7.896], [7.549, 8.554, 5.044], [2.73, 2.986, 15.466], [5.939, 1.731, 16.464], [0.167, 6.698, 8.43], [8.772, 8.165, 7.194], [3.753, 8.69, 8.871], [3.174, 10.115, 9.112], [9.89, 0.076, 7.618], [8.972, 2.97, 10.262], [5.049, 0.404, 13.308], [0.75, 8.021, 7.634], [9.619, 6.842, 11.342], [1.659, 1.11, 11.206], [2.434, 0.303, 7.93], [7.331, 8.692, 10.495], [8.158, 7.551, 11.302], [2.152, 4.023, 10.831], [3.374, 4.425, 9.849], [5.025, 7.752, 8.455], [9.002, 6.321, 5.226], [5.826, 1.782, 10.109], [10.246, 2.674, 7.768], [8.041, 2.436, 14.024], [6.013, 2.256, 8.601], [8.89, 1.701, 15.188], [3.163, 4.462, 7.007], [10.341, 2.69, 9.44], [6.935, 4.05, 11.637], [6.699, 9.65, 11.612], [3.552, 1.296, 5.686], [1.809, 5.321, 6.705], [2.562, 2.475, 11.347], [9.44, 5.14, 6.254], [1.423, 5.681, 8.258], [2.34, 0.419, 6.32], [8.498, 3.866, 11.56], [8.935, 7.883, 5.586], [7.305, 10.165, 7.172], [0.556, 1.324, 10.018], [0.243, 3.328, 18.03], [4.047, 4.688, 8.399], [1.264, 8.144, 6.085], [5.156, 1.198, 7.704], [0.493, 4.634, 5.984], [6.139, 8.024, 9.592], [6.554, 10.358, 13.086], [0.833, 3.86, 9.911], [9.471, 5.82, 7.732], [0.996, 1.225, 5.914], [10.416, 8.448, 5.181], [9.387, 5.251, 11.575], [2.024, 6.709, 5.838], [6.22, 2.295, 5.576], [6.49, 9.203, 6.123], [7.465, 2.416, 7.892], [5.609, 8.139, 6.979], [10.338, 7.131, 9.917], [2.268, 9.375, 5.798], [9.086, 3.261, 13.014], [5.518, 10.246, 5.389], [4.415, 5.019, 23.906], [8.19, 2.332, 18.807], [6.9, 10.268, 22.138], [8.374, 3.269, 23.525], [10.115, 7.184, 16.112], [10.476, 8.463, 20.156], [1.271, 3.55, 15.002], [1.65, 3.265, 22.139], [4.417, 8.517, 23.902], [6.897, 3.27, 22.142], [9.622, 3.277, 21.938], [4.418, 1.518, 23.902], [10.041, 0.194, 17.511], [5.785, 5.019, 22.432], [4.375, 10.27, 21.945], [6.789, 3.38, 14.441], [8.394, 4.873, 19.793], [1.65, 6.765, 22.141], [1.975, 1.513, 23.952], [9.67, 1.521, 23.891], [5.665, 1.599, 20.267], [0.536, 5.016, 22.424], [2.905, 8.43, 20.273], [7.229, 8.52, 23.953], [1.974, 5.013, 23.954], [0.195, 1.531, 20.29], [4.895, 10.304, 18.241], [5.298, 8.298, 16.422], [9.667, 3.243, 19.761], [0.539, 8.514, 22.422], [4.371, 6.771, 21.947], [10.319, 9.021, 15.265], [2.802, 6.882, 17.881], [2.358, 1.44, 15.898], [6.28, 8.504, 18.313], [4.774, 5.694, 15.294], [3.584, 7.095, 16.097], [0.54, 1.515, 22.421], [7.23, 1.518, 23.952], [2.031, 10.232, 18.66], [3.266, 3.846, 16.767], [0.263, 10.282, 19.303], [4.222, 3.267, 19.924], [1.975, 8.517, 23.953], [3.067, 4.934, 19.773], [6.899, 6.768, 22.143], [1.652, 10.266, 22.136], [6.746, 5.255, 18.744], [8.188, 7.888, 16.488], [3.081, 1.724, 19.923], [9.668, 5.021, 23.898], [6.497, 1.425, 18.44], [9.67, 8.517, 23.893], [8.376, 6.767, 23.526], [4.37, 3.274, 21.947], [9.622, 6.77, 21.937], [7.228, 5.018, 23.956], [3.12, 3.264, 23.531], [8.376, 10.267, 23.523], [5.787, 1.518, 22.431], [9.626, 10.269, 21.937], [3.122, 10.265, 23.529], [5.472, 8.532, 20.17], [5.439, 3.731, 16.104], [0.361, 5.046, 20.224], [3.933, 6.843, 19.858], [3.122, 6.764, 23.531], [5.788, 8.519, 22.43], [3.677, 10.257, 19.858], [5.521, 3.464, 18.277], [5.573, 5.02, 20.38], [9.541, 6.676, 19.805], [5.298, 6.632, 18.332], [0.232, 1.939, 16.447], [5.231, 2.631, 12.234], [9.25, 5.942, 14.87], [1.97, 4.926, 12.102], [6.936, 4.991, 16.719], [8.459, 10.024, 16.029], [1.624, 5.026, 18.194], [7.728, 7.199, 19.056], [3.141, 8.726, 14.989], [10.394, 6.476, 17.952], [1.46, 6.586, 15.242], [4.057, 2.962, 14.526], [1.161, 0.445, 12.526], [7.067, 9.443, 14.3], [7.43, 10.156, 17.979], [4.388, 0.044, 15.775], [1.351, 8.918, 13.649], [0.481, 5.159, 13.695], [6.933, 6.696, 15.031]]}, "structure_after_r2SCAN": {"cell_angstrom": [10.5, 10.5, 29.0], "elements": "O Si O O Si Si O O O O O Si O Si O Si O O Si O O O O Si Si O Si O Si O Si O O O Si Si O O Si O O O Si O Si O Si Si Si O O O Si Si O O O Si O O O O O O O Si O O O O O O O O O Hf Hf O O O O O O O O Hf O O O O O O O Hf O O O O O O Hf Hf O O O O Hf O Hf Hf O O O Hf Hf O O O O Hf O O O Hf O Hf O O O Hf Hf Hf O Hf O Hf O Hf Hf Hf Hf O O Hf O Sm La O O O Sm Sm O O O O O O O O La La Sm La", "tags": "10000011001001100010110110111100101010111001000100110000111000100000101021221112222212211222121221111221111112211112122111212222222222111122111111111111111111111111", "positions_angstrom": [[8.389, 9.424, 9.468], [5.124, 1.172, 6.066], [5.323, 3.706, 8.404], [8.865, 1.651, 5.769], [7.66, 2.62, 6.288], [10.136, 1.412, 6.739], [7.412, 1.146, 12.944], [2.628, -0.064, 10.57], [8.237, 4.099, 6.036], [4.528, 6.225, 8.41], [0.068, 7.293, 12.496], [8.641, 9.618, 7.896], [7.549, 8.554, 5.044], [2.569, 2.66, 15.18], [5.809, 1.495, 16.22], [0.167, 6.698, 8.43], [8.772, 8.165, 7.194], [3.753, 8.69, 8.871], [3.058, 10.051, 9.137], [9.89, 0.076, 7.618], [8.904, 3.01, 10.208], [4.906, 0.461, 12.967], [0.75, 8.021, 7.634], [9.603, 6.827, 11.334], [1.551, 1.115, 11.179], [2.434, 0.303, 7.93], [7.338, 8.65, 10.442], [8.144, 7.536, 11.287], [2.118, 4.001, 10.79], [3.352, 4.4, 9.82], [5.025, 7.752, 8.455], [9.002, 6.321, 5.226], [5.843, 1.78, 10.096], [10.246, 2.674, 7.768], [8.004, 2.321, 13.973], [6.013, 2.256, 8.601], [8.876, 1.624, 15.132], [3.163, 4.462, 7.007], [10.283, 2.704, 9.432], [6.88, 4.178, 11.551], [6.617, 9.638, 11.445], [3.552, 1.296, 5.686], [1.809, 5.321, 6.705], [2.513, 2.437, 11.251], [9.44, 5.14, 6.254], [1.423, 5.681, 8.258], [2.34, 0.419, 6.32], [8.425, 3.89, 11.517], [8.935, 7.883, 5.586], [7.305, 10.165, 7.172], [0.467, 1.324, 9.978], [-0.15, 2.992, 17.812], [4.047, 4.688, 8.399], [1.264, 8.144, 6.085], [5.156, 1.198, 7.704], [0.493, 4.634, 5.984], [6.18, 7.947, 9.539], [6.39, 10.347, 12.882], [0.796, 3.864, 9.873], [9.471, 5.82, 7.732], [0.996, 1.225, 5.914], [10.416, 8.448, 5.181], [9.376, 5.234, 11.53], [2.024, 6.709, 5.838], [6.22, 2.295, 5.576], [6.49, 9.203, 6.123], [7.465, 2.416, 7.892], [5.609, 8.139, 6.979], [10.318, 7.137, 9.901], [2.268, 9.375, 5.798], [8.98, 3.213, 12.939], [5.518, 10.246, 5.389], [3.888, 4.815, 23.652], [7.711, 2.045, 18.776], [6.373, 10.064, 21.885], [7.848, 3.064, 23.272], [9.839, 7.178, 15.948], [10.073, 8.171, 19.988], [1.08, 3.205, 14.884], [1.123, 3.061, 21.886], [3.89, 8.313, 23.649], [6.37, 3.065, 21.889], [9.095, 3.072, 21.684], [3.891, 1.314, 23.649], [9.448, -0.146, 17.64], [5.258, 4.815, 22.179], [3.848, 10.066, 21.692], [6.678, 3.225, 14.296], [7.964, 4.652, 19.504], [1.123, 6.56, 21.888], [1.448, 1.309, 23.699], [9.143, 1.316, 23.638], [5.038, 1.315, 20.013], [0.009, 4.811, 22.171], [2.391, 8.45, 19.893], [6.702, 8.315, 23.7], [1.448, 4.808, 23.701], [-0.249, 1.33, 20.096], [4.404, 10.121, 17.94], [5.111, 8.08, 16.194], [9.251, 3.015, 19.517], [0.012, 8.31, 22.169], [3.844, 6.566, 21.694], [10.153, 9.101, 15.262], [2.366, 6.811, 17.705], [2.365, 1.032, 15.39], [5.866, 8.284, 18.16], [4.498, 5.463, 15.17], [3.382, 6.887, 16.011], [0.013, 1.31, 22.168], [6.703, 1.313, 23.699], [1.501, 10.352, 18.215], [3.05, 3.392, 16.576], [-0.117, 10.016, 19.282], [3.747, 3.151, 19.656], [1.448, 8.312, 23.7], [2.618, 4.809, 19.465], [6.372, 6.564, 21.89], [1.125, 10.061, 21.883], [6.293, 5.082, 18.551], [7.921, 7.792, 16.243], [2.527, 1.674, 19.601], [9.141, 4.816, 23.645], [6.047, 1.229, 18.278], [9.143, 8.312, 23.64], [7.849, 6.562, 23.273], [3.843, 3.069, 21.694], [9.096, 6.565, 21.684], [6.701, 4.814, 23.702], [2.594, 3.06, 23.278], [7.849, 10.062, 23.27], [5.26, 1.313, 22.178], [9.099, 10.064, 21.684], [2.595, 10.06, 23.276], [4.988, 8.284, 19.951], [5.211, 3.507, 15.919], [-0.092, 4.836, 19.955], [3.384, 6.786, 19.59], [2.595, 6.56, 23.278], [5.261, 8.314, 22.177], [3.209, 10.262, 19.534], [5.179, 3.249, 18.055], [5.11, 4.811, 20.133], [9.105, 6.424, 19.571], [4.793, 6.44, 18.05], [0.367, 1.228, 16.594], [5.174, 2.708, 12.187], [9.024, 5.962, 14.629], [1.954, 4.9, 12.056], [6.643, 4.817, 16.552], [8.029, 10.029, 15.908], [1.187, 4.801, 17.787], [7.278, 6.987, 18.822], [2.989, 8.426, 14.746], [9.958, 6.327, 17.719], [1.217, 6.349, 15.307], [3.89, 2.88, 14.256], [0.997, 0.529, 12.505], [6.623, 9.348, 14.12], [6.929, 9.944, 17.85], [4.376, -0.269, 15.418], [1.175, 9.018, 13.616], [0.365, 4.966, 13.685], [6.694, 6.496, 14.862]]}, "notes_on_the_results": {"known_limit": "Where our DFT code holds a lanthanide's 4f shell in the core, it uses pslibrary's PAW files with an added f projector. That projector was set by agreement with VASP, so a repeat in VASP isn't wholly independent. "}, "run_times": ["melt and quench of 2 cells with the learned potential PET-MAD, 64 runs (164 atoms): 2,513 to 6,662 s each on 4 vCPUs (AMD EPYC, Intel Xeon).", "r²SCAN relaxation in our DFT code, 128 runs (164 atoms): 166 to 1,082 s each on 16 vCPUs (AMD EPYC, Intel Xeon).", "HSE06 single point in our DFT code, 4 runs (164 atoms): 564 to 1,004 s each on 16 vCPUs (AMD EPYC, Intel Xeon)."]}